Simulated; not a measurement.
{"material": "amorphous Si₇₁H₂₉ at 2.056 g/cm³", "nominal_atomic_percent": {"H": 29.0, "Si": 71.0}, "how_its_cells_were_made": "Learned potentials (NEPs) cooled 6 melts of about 124 atoms (starting temperature 2100 to 2200 K) at 4.5 to 78 K/ps, at the stated density. Of several coolings of each, the amorphous one of lowest energy was annealed by the learned potential PET-MAD. The amorphous ones were 6 from NEP89. VASP, in r²SCAN+rVV10 without spin, then relaxed each glass's atoms at 0 K. Springs hindered gas molecules from forming while it was hot. The density is an input. So fast a quench leaves far more dangling bonds than a real film has, and the composition may really crystallise or unmix.", "cell": "Number 3 of 6. One cell's values scatter about the glass's.", "atoms_in_the_cell": {"H": 36, "Si": 88}, "structure": {"method": "A learned potential's quench, last relaxed in r²SCAN+rVV10 by our DFT code.", "cubic_cell_side_angstrom": 12.652, "positions_angstrom": {"H": [[5.42, 2.38, 9.57], [10.93, 3.01, 2.01], [10.2, 9.96, 8.48], [2.16, 1.24, 0.04], [11.15, 4.3, 4.33], [12.36, 7.73, 2.11], [7.83, 2.34, 10.78], [10.52, 5.21, 2.17], [1.41, 6.3, 10.6], [0.49, 7.82, 8.98], [9.1, 2.73, 3.65], [4.84, 5.32, 0.1], [0.78, 5.23, 5.64], [8.57, 4.3, 0.31], [7.13, 4.34, 10.55], [6.21, 11.28, 2.04], [8.06, 1.4, 6.26], [6.82, 8.2, 11.61], [10.8, 8.07, 9.52], [10.16, 2.87, 11.0], [8.87, 3.37, 6.29], [12.12, 7.22, 7.06], [9.87, 6.62, 0.22], [5.58, 11.12, 7.24], [3.58, 2.47, 1.53], [10.26, 5.28, 8.93], [7.8, 0.44, 4.29], [11.0, 3.3, 6.66], [0.48, 5.93, 1.42], [12.64, 4.55, 11.1], [2.89, 5.63, 1.4], [7.65, 2.27, 8.41], [1.26, 3.73, 1.67], [0.9, 0.57, 1.89], [3.09, 3.97, 0.09], [0.03, 5.29, 7.82]], "Si": [[10.31, 9.66, 7.03], [1.78, 7.94, 8.24], [1.37, 2.71, 6.57], [1.8, 0.0, 4.27], [8.94, 12.16, 4.58], [6.16, 11.2, 12.06], [2.86, 10.31, 1.11], [2.75, 0.8, 9.67], [7.79, 11.89, 8.27], [10.81, 11.33, 10.71], [9.67, 0.15, 9.4], [8.14, 5.42, 4.34], [12.37, 11.63, 4.36], [8.18, 4.67, 6.52], [7.64, 8.82, 10.5], [1.78, 6.57, 1.13], [7.64, 7.09, 8.94], [6.92, 9.0, 5.47], [5.01, 9.89, 8.01], [9.42, 6.01, 7.93], [2.46, 12.19, 6.45], [5.04, 10.02, 4.59], [5.46, 11.84, 3.22], [9.36, 9.6, 11.86], [10.6, 1.58, 2.26], [1.24, 4.47, 8.11], [3.44, 10.13, 6.23], [4.73, 6.21, 6.76], [7.12, 1.29, 7.42], [11.77, 0.78, 8.44], [3.33, 9.26, 9.38], [7.75, 3.33, 3.4], [3.81, 6.24, 4.66], [8.38, 10.67, 6.28], [12.39, 10.38, 6.35], [5.23, 0.7, 12.32], [7.41, 3.97, 1.18], [2.18, 2.3, 4.42], [3.11, 1.45, 7.49], [0.69, 7.9, 4.18], [4.32, 4.54, 3.16], [3.26, 12.11, 2.53], [10.71, 7.44, 6.62], [11.02, 7.52, 4.3], [5.79, 7.71, 1.9], [3.34, 1.12, 0.95], [11.92, 8.82, 1.22], [2.0, 4.03, 2.92], [3.02, 5.99, 8.3], [2.09, 8.5, 2.4], [8.89, 0.95, 0.67], [0.35, 8.94, 11.86], [6.7, 1.77, 1.05], [3.99, 8.0, 11.21], [1.49, 10.92, 11.9], [1.47, 8.86, 6.13], [4.28, 5.83, 10.3], [7.38, 7.57, 3.68], [10.39, 5.39, 3.65], [0.53, 1.51, 10.18], [12.49, 12.56, 11.79], [10.89, 0.79, 4.56], [4.44, 2.04, 10.63], [4.53, 2.58, 4.47], [6.04, 4.41, 7.42], [4.92, 9.33, 0.3], [9.84, 8.0, 0.79], [6.4, 5.21, 9.6], [1.51, 5.75, 4.44], [3.19, 3.96, 11.27], [5.14, 2.37, 6.75], [11.31, 9.17, 10.37], [2.21, 11.21, 9.74], [9.22, 10.8, 2.66], [8.34, 11.32, 0.52], [1.02, 3.76, 10.37], [11.55, 10.85, 2.32], [0.66, 11.72, 7.96], [12.2, 0.23, 1.36], [4.13, 8.19, 3.44], [1.85, 7.26, 11.63], [9.32, 8.5, 2.99], [6.16, 1.46, 3.32], [6.48, 10.68, 9.8], [5.62, 5.43, 1.37], [6.14, 7.97, 7.36], [9.17, 1.76, 11.09], [11.75, 2.03, 6.45]]}}, "density": {"method": "It's an input.", "g_per_cm3": 2.06}, "pressure": {"method": "The static pressure at that density, in r²SCAN+rVV10 by our DFT code.", "known_error": "It was within 1.5 GPa of VASP's in 19 films. It depends on the quench, and isn't a prediction of a deposited film's stress.", "gpa": 3.2}, "thermal_conductivity": {"method": "Calculated by the harmonic theory of Allen and Feldman, in r²SCAN+rVV10 without spin, by our plane-wave PAW DFT code. That relaxed the cell's atoms again at its volume, to 0.003 eV/Å, and found its force constants by perturbation theory, at 500 eV and the k-point (¼, ¼, ¼). They were interpolated to 4×4×4 wavevectors. The long-ranged forces of the Born charges are left out in this cell, where the filled and empty levels at that k-point, which may be a defect's, lie within 0.5 eV, and the levels there are smeared by 0.05 eV. A mode's diffusivity sums its couplings to the others by the heat flux, and we gave that sum's delta function a Gaussian's standard deviation of 1.2 meV, which is four spacings of the lower half of the modes. The modes have Bose–Einstein statistics, and the structure is frozen at every temperature. Anharmonicity, the long free paths of sound waves, any electrons' heat and a film's interfaces are left out.", "known_error": "It failed its check, and can read far too low. For 17 films of silicon nitride, silicon and carbon at room temperature, it gave a median 0.7 of the measured value, and 0.4 to 1.0 for eight in ten. It told them apart no better than one constant does. Hydrogenated silicon came out at a third of the measured value, and a bulk diamond-like carbon at under a tenth. Three carbon films read 0.8 to 1.5 at room temperature, and 0.4 to 0.9 at 100 K.", "cautions": ["Some of these results are doubtful; see the notes after them."], "at_300_k_w_per_m_k": 0.532, "along_x_y_and_z_at_300_k_w_per_m_k": [0.479, 0.529, 0.588], "by_temperature_w_per_m_k": {"100 K": 0.322, "150 K": 0.415, "200 K": 0.472, "250 K": 0.508, "300 K": 0.532, "400 K": 0.559, "500 K": 0.573, "600 K": 0.582}, "notes_on_the_results": {"cautions": ["In this cell, halving or doubling the Gaussian changes the value at 100 K by 10%."]}}, "run_times": ["r²SCAN+rVV10 relaxation, perturbation theory and Allen–Feldman sums in our DFT code (124 atoms): 2,308 s on 16 vCPUs (AMD EPYC)."]}